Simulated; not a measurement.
{"material": "Pmmn Cu₃Ge(001) on Fm-3m TiN(100)", "family": "joints between two conductors", "design": {"substrate": "TiN", "film": "Cu3Ge", "fit": 1}, "method": "One abrupt interface between two stoichiometric slabs in vacuum, at 0 K, with the film strained to the substrate. Indices are on the axes of each space group's standard setting. Each crystal was relaxed beforehand in r²SCAN+rVV10 in VASP. The learned potential PET-MAD ranked its faces and endings, and with D3 chose the arrangement, and but for magnetic metals and some other magnets set the film's thinning and inner displacements and each slab's far face, which DFT holds as they are. r²SCAN+rVV10 in our DFT code (PAW, 480 eV, dipole correction) relaxed up to 6 Å on each side of the interface, and the same atoms of each slab alone, for up to three pairs of endings. The values are those of the pair with the highest work of separation less the cost of its two cuts, which is the potential's less what the bare slabs gain in DFT.", "check_against_measurements": {"summary": "The works were compared with published values for 30 pairs. The 6 pairs of solid elements, whose values rest on estimated surface energies, were 0.27 J/m² off (root mean square), but the 24 of a metal on a carbide, nitride or boride, mostly measured as liquid drops and then raised by 28% (the median by which the solid metals' calculated surface energies exceed their liquids' measured surface tensions), were 1.3 J/m² too high on average, and their differences hardly beat predicting none (1.15 against 1.26 J/m²). The work functions of 41 faces, nearly all of elements, were 0.31 eV off, and 0.11 eV too low on average. Works between other compounds, and the distance, are unchecked. About a fifth of the library was added after this comparison: most of its magnets, ordered alloys and semimetals, every crystal of over 24 atoms, and those with Pr, Nd or a noble gas.", "properties": {"work of separation": {"bar": "missed, with an error in a change of 1.18 J/m², against a bar of 0.45 and 1.44 for predicting no change", "least_change_taken_as_resolved": "1.45 J/m²"}, "contact potential": {"bar": "missed, with an error in a change of 0.41 eV, against a bar of 0.30 and 0.82 for predicting no change", "least_change_taken_as_resolved": "0.45 eV"}}}, "warnings": ["Nothing tests how far the two crystals would react in time, or whether this interface could be grown. Other faces, endings or oxygen contents can give very different values."], "substrate": {"formula": "TiN", "space_group": "Fm-3m", "lattice_lengths_A": [4.233, 4.233, 4.233], "face": "(100)", "cells_in_the_ending": 1, "outer_planes_before_relaxing": "TiN, TiN at 2.1 Å", "on_the_relaxed_bare_face": "each element's outermost atom lies at a depth of 0.0 Å for N and 0.2 Å for Ti", "bare_work_function_eV": 2.84}, "film": {"formula": "Cu3Ge", "space_group": "Pmmn", "lattice_lengths_A": [4.158, 5.218, 4.519], "face": "(001)", "cells_in_the_ending": 1, "outer_planes_before_relaxing": "Cu₂, CuGe at 0.8 Å, CuGe at 2.3 Å", "on_the_relaxed_bare_face": "each element's outermost atom lies at a depth of 0.0 Å for Cu and 0.4 Å for Ge", "note": "The lattice lengths are the unstrained crystal's, and the bare levels the strained film's.", "bare_work_function_eV": 4.52}, "fit": "3 cells of Cu₃Ge(001) on 7 of TiN(100), with [1-10] along [01-3], in 62.7 Å² and 156 atoms; the film is strained by +0.6% and −4.3% in the plane and +2.4% along its normal", "values": {"work_of_separation_J_per_m2": 1.58, "shortest_distance_across_A": 2.03, "contact_potential_eV": 1.68}, "standard_errors": {}, "definitions": {"work_of_separation_J_per_m2": "The energy to part the interface into two relaxed slabs, with the film still strained.", "shortest_distance_across_A": "The shortest distance between an atom of the substrate and one of the film.", "contact_potential_eV": "The film's work function less the substrate's, on the bare faces that join."}, "search": ["the learned potential PET-MAD, with D3's dispersion, relaxed 32 placings of 2 pairs of endings, and has a work of separation of 1.83 J/m² for this one", "TiN ends, before relaxing and in one cell of its face, in TiN, TiN at 2.1 Å", "Cu₃Ge ends, before relaxing and in one cell of its face, in Cu₂, CuGe at 0.8 Å, CuGe at 2.3 Å"], "other_endings": ["in the same DFT with Cu₃Ge ending in CuGe, Cu₂ at 0.8 Å, Cu₂ at 2.3 Å, CuGe at 3.0 Å, which ranks 0.11 J/m² behind: contact potential +1.83 eV and work of separation 1.33 J/m², with a bare work function of 4.67 eV for Cu₃Ge and Cu–N nearest across (its joined cell's furthest atom, of Cu, moved 0.37 Å)"], "bonding": "shortest distance across 2.03 Å (Cu–N, the film's atom first); contacts within 1.17 times their covalent radii and 0.7 Å of both atoms' shortest: Cu–N 8.0 per nm² at 2.03–2.16 Å, Cu–Ti 9.6 per nm² at 2.67–3.06 Å, Ge–Ti 4.8 per nm² at 3.04–3.18 Å", "structure": {"cell_A": [[2.993, 5.986, 0.0], [-8.979, 2.993, 0.0], [0.0, 0.0, 38.4]], "symbols": "Ti N Ti N Ti N Ti N Ti N Ti N Ti N Ti N Ti N Ti N Ti N Ti N Ti N Ti N Ti N Ti N Ti N Ti N Ti N Ti N Ti N Ti N Ti N Ti N Ti N Ti N Ti N Ti N Ti N Ti N Ti N Ti N Ti N Ti N Ti N Ti N Ti N Ti N Ti N Ti N Ti N Ti N Cu Cu Ge Cu Cu Ge Cu Cu Cu Cu Ge Cu Cu Ge Cu Cu Cu Cu Ge Cu Cu Ge Cu Cu Cu Cu Ge Cu Cu Ge Cu Cu Cu Cu Ge Cu Cu Ge Cu Cu Cu Cu Ge Cu Cu Ge Cu Cu Cu Cu Ge Cu Cu Ge Cu Cu Cu Cu Ge Cu Cu Ge Cu Cu Cu Cu Ge Cu Cu Ge Cu Cu", "substrate_atoms": 84, "positions_from_the_learned_potential_A": [[-4.49, 4.49, 6.96], [-5.98, 2.99, 6.77], [-5.99, 2.99, 8.96], [-4.49, 4.49, 8.94], [-4.49, 4.49, 11.04], [-5.99, 2.99, 11.07], [-5.99, 2.99, 13.19], [-4.49, 4.49, 13.16], [-4.5, 4.5, 15.29], [-5.99, 2.99, 15.33], [-5.99, 2.99, 17.43], [-4.48, 4.5, 17.39], [-4.49, 7.48, 6.96], [-5.98, 5.99, 6.77], [-5.99, 5.98, 8.96], [-4.49, 7.48, 8.94], [-4.49, 7.48, 11.04], [-5.99, 5.98, 11.07], [-5.98, 5.98, 13.19], [-4.49, 7.48, 13.16], [-4.49, 7.48, 15.29], [-5.99, 5.98, 15.31], [-6.03, 5.98, 17.38], [-4.5, 7.47, 17.39], [-1.5, 4.49, 6.96], [-2.99, 2.99, 6.77], [-3.0, 2.99, 8.96], [-1.5, 4.49, 8.94], [-1.5, 4.49, 11.04], [-2.99, 2.99, 11.07], [-3.0, 3.0, 13.18], [-1.5, 4.49, 13.14], [-1.5, 4.5, 15.25], [-2.99, 3.0, 15.28], [-2.95, 3.04, 17.31], [-1.48, 4.5, 17.32], [-1.5, 7.48, 6.96], [-2.99, 5.99, 6.77], [-3.0, 5.98, 8.96], [-1.5, 7.48, 8.94], [-1.5, 7.48, 11.04], [-2.99, 5.98, 11.07], [-3.0, 5.99, 13.19], [-4.49, 1.5, 13.16], [-4.5, 1.51, 15.28], [-2.99, 5.99, 15.31], [-2.95, 6.0, 17.38], [-4.47, 1.52, 17.4], [-7.48, 4.49, 6.96], [-8.98, 2.99, 6.77], [2.99, 5.98, 8.96], [-7.48, 4.49, 8.94], [-7.48, 4.49, 11.04], [-5.99, 8.98, 11.07], [-5.98, 8.98, 13.18], [-7.48, 4.49, 13.16], [-7.48, 4.47, 15.28], [-5.99, 8.97, 15.28], [2.94, 5.94, 17.31], [-7.49, 4.46, 17.4], [1.5, 4.49, 6.96], [0.0, 2.99, 6.77], [-0.0, 2.99, 8.96], [1.5, 4.49, 8.94], [1.49, 4.49, 11.04], [-0.0, 2.99, 11.07], [0.0, 3.0, 13.17], [1.5, 4.49, 13.14], [1.5, 4.48, 15.25], [0.0, 2.99, 15.28], [0.01, 3.0, 17.32], [1.48, 4.48, 17.32], [-1.5, 1.49, 6.96], [0.0, 5.99, 6.77], [-0.0, 5.98, 8.96], [-1.5, 1.49, 8.94], [-1.5, 1.5, 11.04], [-0.0, 5.98, 11.07], [-0.01, 5.98, 13.17], [-1.5, 1.5, 13.14], [-1.5, 1.5, 15.24], [-0.0, 5.99, 15.28], [-0.01, 5.98, 17.32], [-1.5, 1.5, 17.29], [-2.25, 5.22, 31.63], [-2.74, 7.72, 31.63], [-0.5, 6.97, 31.22], [0.0, 4.48, 31.04], [-2.49, 6.47, 29.43], [-1.99, 3.98, 29.44], [-0.24, 5.73, 28.76], [-3.74, 2.23, 28.76], [-2.25, 5.23, 27.22], [-2.73, 7.72, 27.22], [-0.49, 6.97, 26.5], [0.01, 4.48, 26.47], [-2.49, 6.48, 24.97], [-1.99, 3.98, 24.94], [-0.23, 5.74, 24.23], [-3.75, 2.25, 24.18], [-2.26, 5.23, 22.73], [-2.75, 7.71, 22.68], [-0.51, 7.0, 21.98], [0.01, 4.49, 22.11], [-2.63, 6.25, 20.39], [-2.07, 3.77, 20.29], [-0.28, 5.66, 19.98], [-3.98, 1.95, 19.55], [-6.24, 4.23, 31.63], [-6.73, 6.72, 31.63], [-4.49, 5.98, 31.22], [-3.99, 3.48, 31.04], [-6.48, 5.48, 29.43], [-5.98, 2.98, 29.44], [-4.23, 4.74, 28.76], [-4.74, 7.22, 28.76], [-6.24, 4.23, 27.22], [-6.72, 6.72, 27.22], [-4.48, 5.98, 26.5], [-3.98, 3.48, 26.47], [-6.48, 5.48, 24.97], [-5.98, 2.98, 24.94], [-4.24, 4.72, 24.2], [-4.73, 7.23, 24.2], [-6.22, 4.24, 22.67], [-6.7, 6.73, 22.73], [-4.49, 5.98, 21.96], [-3.98, 3.48, 21.86], [-6.35, 5.74, 20.39], [-5.98, 2.99, 20.43], [-4.31, 4.59, 19.45], [-4.68, 7.38, 19.45], [1.74, 6.22, 31.63], [-1.74, 2.73, 31.63], [0.5, 1.99, 31.22], [-4.98, 8.47, 31.04], [-1.49, 1.49, 29.43], [2.0, 4.98, 29.44], [-8.22, 3.74, 28.76], [0.25, 3.23, 28.76], [1.75, 6.22, 27.22], [-1.73, 2.73, 27.22], [0.51, 1.99, 26.5], [-4.98, 8.47, 26.47], [-1.49, 1.49, 24.97], [2.0, 4.98, 24.94], [-8.21, 3.72, 24.18], [0.24, 3.22, 24.23], [1.76, 6.24, 22.65], [-1.75, 2.73, 22.64], [0.52, 1.96, 21.98], [-4.99, 8.47, 21.87], [-1.49, 1.49, 19.33], [2.07, 5.2, 20.3], [-7.96, 4.04, 19.53], [0.26, 3.3, 19.99]], "relaxed_positions_A": [[-4.49, 4.49, 6.96], [-5.98, 2.99, 6.77], [-5.99, 2.99, 8.96], [-4.49, 4.49, 8.94], [-4.49, 4.49, 11.04], [-5.99, 2.99, 11.07], [-5.99, 2.99, 13.19], [-4.49, 4.49, 13.16], [-4.49, 4.5, 15.27], [-5.99, 2.99, 15.33], [-5.99, 2.99, 17.4], [-4.49, 4.5, 17.39], [-4.49, 7.48, 6.96], [-5.98, 5.99, 6.77], [-5.99, 5.98, 8.96], [-4.49, 7.48, 8.94], [-4.49, 7.48, 11.04], [-5.99, 5.98, 11.07], [-5.99, 5.98, 13.18], [-4.49, 7.48, 13.16], [-4.49, 7.47, 15.27], [-5.99, 5.98, 15.32], [-6.03, 5.99, 17.38], [-4.5, 7.47, 17.39], [-1.5, 4.49, 6.96], [-2.99, 2.99, 6.77], [-3.0, 2.99, 8.96], [-1.5, 4.49, 8.94], [-1.5, 4.49, 11.04], [-2.99, 2.99, 11.07], [-3.0, 2.99, 13.18], [-1.5, 4.49, 13.13], [-1.49, 4.5, 15.24], [-2.99, 3.0, 15.28], [-2.94, 3.03, 17.31], [-1.49, 4.5, 17.32], [-1.5, 7.48, 6.96], [-2.99, 5.99, 6.77], [-3.0, 5.98, 8.96], [-1.5, 7.48, 8.94], [-1.5, 7.48, 11.04], [-2.99, 5.98, 11.07], [-3.0, 5.99, 13.18], [-4.49, 1.5, 13.15], [-4.5, 1.51, 15.27], [-2.99, 5.99, 15.32], [-2.95, 5.98, 17.38], [-4.47, 1.52, 17.4], [-7.48, 4.49, 6.96], [-8.98, 2.99, 6.77], [2.99, 5.98, 8.96], [-7.48, 4.49, 8.94], [-7.48, 4.49, 11.04], [-5.99, 8.98, 11.07], [-5.98, 8.98, 13.18], [-7.48, 4.49, 13.15], [-7.47, 4.48, 15.27], [-5.99, 8.97, 15.28], [2.94, 5.95, 17.31], [-7.5, 4.46, 17.4], [1.5, 4.49, 6.96], [0.0, 2.99, 6.77], [-0.0, 2.99, 8.96], [1.5, 4.49, 8.94], [1.49, 4.49, 11.04], [-0.0, 2.99, 11.07], [0.0, 2.99, 13.17], [1.5, 4.49, 13.13], [1.49, 4.47, 15.24], [0.0, 2.99, 15.29], [0.0, 3.01, 17.33], [1.49, 4.48, 17.32], [-1.5, 1.49, 6.96], [0.0, 5.99, 6.77], [-0.0, 5.98, 8.96], [-1.5, 1.49, 8.94], [-1.5, 1.5, 11.04], [-0.0, 5.98, 11.07], [-0.0, 5.98, 13.17], [-1.5, 1.5, 13.14], [-1.5, 1.5, 15.23], [-0.0, 5.99, 15.28], [-0.01, 5.97, 17.33], [-1.5, 1.5, 17.3], [-2.25, 5.23, 31.67], [-2.74, 7.73, 31.67], [-0.5, 6.98, 31.27], [0.0, 4.48, 31.09], [-2.49, 6.48, 29.48], [-1.99, 3.98, 29.48], [-0.24, 5.74, 28.81], [-3.75, 2.23, 28.81], [-2.25, 5.23, 27.27], [-2.74, 7.73, 27.27], [-0.5, 6.98, 26.55], [0.0, 4.48, 26.51], [-2.49, 6.48, 25.02], [-1.99, 3.99, 24.98], [-0.23, 5.75, 24.24], [-3.75, 2.25, 24.18], [-2.26, 5.24, 22.77], [-2.76, 7.73, 22.69], [-0.51, 7.02, 21.97], [0.01, 4.49, 22.12], [-2.64, 6.24, 20.41], [-2.07, 3.8, 20.26], [-0.26, 5.68, 19.99], [-4.03, 1.92, 19.48], [-6.24, 4.23, 31.67], [-6.73, 6.73, 31.67], [-4.49, 5.98, 31.27], [-3.99, 3.49, 31.09], [-6.49, 5.48, 29.48], [-5.98, 2.99, 29.48], [-4.23, 4.74, 28.81], [-4.74, 7.22, 28.81], [-6.24, 4.23, 27.27], [-6.73, 6.73, 27.27], [-4.49, 5.98, 26.55], [-3.99, 3.49, 26.51], [-6.48, 5.48, 25.02], [-5.98, 2.99, 24.98], [-4.24, 4.72, 24.24], [-4.73, 7.24, 24.24], [-6.21, 4.24, 22.69], [-6.71, 6.72, 22.77], [-4.49, 5.98, 22.02], [-3.96, 3.5, 21.86], [-6.33, 5.72, 20.42], [-5.98, 2.99, 20.44], [-4.31, 4.58, 19.43], [-4.67, 7.39, 19.43], [1.74, 6.23, 31.67], [-1.74, 2.74, 31.67], [0.5, 1.99, 31.27], [-4.99, 8.47, 31.09], [-1.5, 1.49, 29.48], [2.0, 4.98, 29.48], [-8.22, 3.74, 28.81], [0.24, 3.23, 28.81], [1.74, 6.23, 27.27], [-1.74, 2.74, 27.27], [0.5, 1.99, 26.55], [-4.98, 8.47, 26.51], [-1.49, 1.49, 25.02], [2.0, 4.98, 24.98], [-8.21, 3.72, 24.18], [0.23, 3.22, 24.24], [1.74, 6.24, 22.67], [-1.74, 2.73, 22.67], [0.52, 1.95, 21.96], [-5.01, 8.46, 21.86], [-1.49, 1.49, 19.33], [2.07, 5.17, 20.26], [-7.93, 4.06, 19.47], [0.26, 3.29, 19.99]], "largest_force_eV_per_A": 0.039}, "run_times": ["structure search with the learned potential PET-MAD and D3 (156 atoms): 204 s on 16 vCPUs (AMD EPYC).", "r²SCAN+rVV10 relaxation of a slab in our DFT code, 5 runs (72 to 156 atoms): 58 to 612 s each on 16 vCPUs (AMD EPYC, Intel Xeon).", "r²SCAN+rVV10 single point of a slab in our DFT code, 2 runs (156 atoms): 356 to 523 s each on 60 vCPUs (AMD EPYC, Intel Xeon).", "r²SCAN+rVV10 single point of a slab in our DFT code, 3 runs (72 to 84 atoms): 105 to 162 s each on 16 vCPUs (AMD EPYC, Intel Xeon)."]}